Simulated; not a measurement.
{"material": "amorphous Zr₀.₉Si₀.₁O₂ on monolayer MoS₂", "family": "amorphous insulators on monolayer channels", "design": {"channel": "MoS2", "host": "Zr", "guest": "Si", "share": 0.1, "nitrogen": 0}, "what": "one periodic stack of amorphous Zr₀.₉Si₀.₁O₂ and monolayer MoS₂, with two interfaces", "formula": "Mo12Zr33H8O78S24Si4", "method": "A stack is periodic, with one perfect trigonal prismatic sheet of 12 formula units between the two faces of a film of the insulator. The film was melted and quenched alone by the learned potential PET-MAD, with every mass set to 25 u, and four hydrogens on each face, which extra anions balance (two H₂O in an oxide). Restraints kept it within 21 Å, the anions apart, and each hydrogen on an anion near its face. That potential, with D3's dispersion, laid the sheet on the film and set the stack's height. Then r²SCAN+rVV10 relaxed its atoms for up to about eight steps at Γ, and r²SCAN at one other k-point lined up the sheet and the film's middle by the potentials at their atoms. The insulator's edges are medians over 6 cells of the glass alone, which PET-MAD quenched and r²SCAN relaxed. They are from PBE0 with 1/ε∞ of exact exchange, in one snapshot of PET-MAD's zero-point and 300 K vibrations. The sheet is cut from the 2H crystal, as r²SCAN+rVV10 relaxes that. Its edges are the free sheet's in HSE06, each moved as spin–orbit coupling moves r²SCAN's. The code is our DFT code, but for the crystal, the spin–orbit shifts and the glass's ε∞, which are VASP's.", "check_against_measurements": {"summary": "This method failed its check, against 20 barriers for holes by photoemission on MoS₂ and WS₂ of one or more layers. A change of insulator was 1.31 eV off (root mean square), where 0.5 was allowed and predicting no change gives 1.28. The values were 1.0 eV off, and the worst, one each of TiO₂ and ZnO, 2.5 eV. Three changes of channel on silica were 0.95 eV off, against 0.57. Six conduction edges by internal photoemission were from 0.4 eV too low to 1.4 eV too high. These figures are from before hydrogen was tethered to the anions in the melt. The channel's gap, which the barrier for electrons subtracts, is unchecked, as are the density, the permittivity and the bonds.", "properties": {}}, "caveats": ["The barriers rest on the dipoles of the film's faces, which the potential and the assumed amount of hydrogen set, and the standard errors leave that out. The potential feels no long-range field, and nothing keeps a film unpolarised. So a stack's barriers are for the film's middle, between faces whose own can differ by 2 eV. An insulator that is grown on a sheet may meet it quite differently, and its screening of the sheet's gap isn't included.", "A stack has a gap if r²SCAN gives it over 0.3 eV at its one k-point. The others are averaged in, and the mean is unsound if they are the majority.", "By our own rule, a cell is partly crystallised if its cations' strongest Bragg peak is over half a perfect crystal's. Glassy ones have 0.15 to 0.4 of it, and some lie between.", "The hybrid's gaps of these glasses can miss those of real films by about 2 eV either way. Silica's is 9.9 eV against a measured 8.9 (Afanas'ev and Stesmans, 2000).", "The quick quench leaves defects in some films, such as molecules of water, or silicon with under four anions."], "against_photoemission": "This very pair wasn't compared. In the check's ZrO₂ on monolayer MoS₂, the barrier for holes is 1.51 eV below one group's measured value. In the check's ZrO₂ on multilayer MoS₂, the barrier for holes is 0.23 eV above one group's measured value. Those two groups' measurements conflict by about 1.7 eV, once the calculated change with thickness is allowed for. This design may miss by another amount.", "this_stack": {"electron_barrier_ev": 1.886, "hole_barrier_ev": 1.725, "r2scan_gap_at_one_k_point_ev": 2.118}, "mean_of_all_stacks": {"electron_barrier_ev": 1.782, "hole_barrier_ev": 1.828, "percent_with_a_gap": 100.0}, "partly_crystallised": false, "strongest_bragg_peak_of_the_cations": 0.226, "closest_pair_across_without_hydrogen": {"atoms": "S–O", "angstrom": 2.9}, "hydrogens_on_no_anion": 0, "oxygens_with_two_or_more_hydrogens": 0, "silicons_with_under_four_anions": 0, "quench_ps": 14.4, "structure_from_learned_potential": {"lattice_angstrom": [[11.0, 0.0, 0.0], [-5.5, 9.526, 0.0], [0.0, 0.0, 24.653]], "sites_fractional": [["Mo", 0.1935, 0.6979, 0.0628], ["S", 0.8613, 0.3643, 0.0003], ["S", 0.8608, 0.3652, 0.1266], ["Mo", 0.3606, 0.0313, 0.0628], ["S", 0.0267, 0.6963, 0.9995], ["S", 0.0271, 0.6985, 0.1255], ["Mo", 0.1942, 0.1979, 0.0631], ["S", 0.8604, 0.8647, 0.9993], ["S", 0.8637, 0.8673, 0.124], ["Mo", 0.3607, 0.5315, 0.0634], ["S", 0.0281, 0.1986, 0.0], ["S", 0.0274, 0.1975, 0.1263], ["Mo", 0.5277, 0.8647, 0.0632], ["S", 0.1934, 0.5308, 0.0005], ["S", 0.1939, 0.5327, 0.1263], ["Mo", 0.5278, 0.3663, 0.0636], ["S", 0.1952, 0.0326, 0.9994], ["S", 0.1939, 0.031, 0.1257], ["Mo", 0.694, 0.6976, 0.0629], ["S", 0.3609, 0.3649, 0.0003], ["S", 0.3604, 0.3647, 0.1264], ["Mo", 0.8611, 0.0324, 0.0625], ["S", 0.5279, 0.6986, 0.0005], ["S", 0.5275, 0.6985, 0.1263], ["Mo", 0.6954, 0.1981, 0.0635], ["S", 0.3612, 0.8641, 0.9999], ["S", 0.3602, 0.8647, 0.1258], ["Mo", 0.8601, 0.5308, 0.063], ["S", 0.5303, 0.2024, 0.0013], ["S", 0.5273, 0.1983, 0.1263], ["Mo", 0.0287, 0.8648, 0.0618], ["S", 0.6937, 0.5308, 0.9999], ["S", 0.6943, 0.5316, 0.1263], ["Mo", 0.0272, 0.3643, 0.0635], ["S", 0.6937, 0.0315, 1.0], ["S", 0.6946, 0.0309, 0.1261], ["O", 0.3777, 0.5657, 0.714], ["Zr", 0.4208, 0.4506, 0.6605], ["O", 0.0476, 0.8066, 0.3286], ["Zr", 0.878, 0.7183, 0.3741], ["O", 0.2521, 0.628, 0.3114], ["Zr", 0.5439, 0.2104, 0.71], ["Zr", 0.4353, 0.9629, 0.8148], ["O", 0.8548, 0.0726, 0.4261], ["O", 0.4487, 0.6186, 0.3966], ["O", 0.759, 0.2982, 0.7273], ["Zr", 0.1249, 0.2514, 0.3031], ["O", 0.0892, 0.9927, 0.4089], ["O", 0.1476, 0.9311, 0.5036], ["O", 0.9299, 0.5853, 0.7568], ["O", 0.9187, 0.5432, 0.3699], ["O", 0.9962, 0.2466, 0.7128], ["O", 0.0802, 0.4951, 0.8073], ["Zr", 0.5435, 0.2939, 0.8615], ["Zr", 0.0331, 0.5639, 0.4377], ["O", 0.2904, 0.4214, 0.8073], ["Zr", 0.9831, 0.2537, 0.4752], ["O", 0.5713, 0.6928, 0.6457], ["O", 0.5372, 0.8929, 0.8605], ["Zr", 0.4532, 0.193, 0.5841], ["O", 0.1384, 0.1837, 0.4861], ["O", 0.7782, 0.5497, 0.6549], ["Zr", 0.3031, 0.3659, 0.5304], ["Zr", 0.1476, 0.6999, 0.7763], ["Zr", 0.7508, 0.0002, 0.3526], ["Zr", 0.5052, 0.7773, 0.7175], ["Zr", 0.6338, 0.692, 0.2935], ["O", 0.201, 0.3974, 0.2458], ["O", 0.2472, 0.3301, 0.3657], ["Zr", 0.8684, 0.3929, 0.798], ["O", 0.8083, 0.8512, 0.3397], ["Si", 0.5364, 0.6177, 0.4497], ["O", 0.4566, 0.0892, 0.8895], ["O", 0.6858, 0.305, 0.4169], ["O", 0.5111, 0.3681, 0.7048], ["O", 0.6287, 0.2281, 0.632], ["O", 0.818, 0.1118, 0.637], ["O", 0.2295, 0.8665, 0.8244], ["O", 0.4377, 0.8342, 0.6513], ["O", 0.6808, 0.1471, 0.3335], ["Zr", 0.9753, 0.6011, 0.673], ["Zr", 0.1768, 0.4239, 0.7439], ["Zr", 0.9583, 0.7573, 0.5322], ["Zr", 0.5213, 0.1079, 0.3885], ["O", 0.744, 0.389, 0.8576], ["O", 0.568, 0.8326, 0.3115], ["O", 0.4608, 0.4997, 0.2883], ["O", 0.5511, 0.4558, 0.5954], ["Zr", 0.6468, 0.3819, 0.4837], ["O", 0.4977, 0.4449, 0.8648], ["O", 0.4185, 0.208, 0.3579], ["O", 0.9235, 0.1817, 0.3209], ["Zr", 0.7972, 0.2508, 0.5841], ["O", 0.3581, 0.7682, 0.7698], ["O", 0.9298, 0.4017, 0.5061], ["Zr", 0.4527, 0.4089, 0.3587], ["Zr", 0.4622, 0.7217, 0.5775], ["Zr", 0.7856, 0.1203, 0.7315], ["O", 0.8047, 0.1313, 0.5201], ["O", 0.3699, 0.077, 0.6632], ["O", 0.4039, 0.0274, 0.4533], ["O", 0.0582, 0.7494, 0.6074], ["O", 0.6305, 0.2352, 0.5347], ["Zr", 0.1142, 0.5137, 0.5606], ["Zr", 0.7764, 0.8909, 0.6331], ["Zr", 0.2739, 0.8719, 0.6374], ["O", 0.1805, 0.4465, 0.4931], ["O", 0.9943, 0.3691, 0.4063], ["O", 0.4654, 0.581, 0.5102], ["O", 0.1491, 0.7967, 0.7047], ["Si", 0.0783, 0.0157, 0.4735], ["O", 0.6879, 0.5763, 0.3432], ["O", 0.2319, 0.3086, 0.6915], ["O", 0.5439, 0.6719, 0.8049], ["O", 0.7341, 0.7227, 0.2263], ["O", 0.439, 0.2911, 0.5103], ["O", 0.8422, 0.1974, 0.8042], ["O", 0.6856, 0.7594, 0.452], ["O", 0.5612, 0.0175, 0.7423], ["Si", 0.7179, 0.5643, 0.5981], ["O", 0.7953, 0.7345, 0.587], ["O", 0.4782, 0.8354, 0.5039], ["O", 0.9239, 0.9246, 0.5019], ["O", 0.3084, 0.5057, 0.5937], ["O", 0.5552, 0.4805, 0.4365], ["O", 0.4889, 0.1834, 0.7942], ["Zr", 0.3855, 0.763, 0.3606], ["O", 0.3575, 0.9905, 0.5661], ["O", 0.5852, 0.946, 0.4084], ["O", 0.6693, 0.8817, 0.5664], ["O", 0.9486, 0.4454, 0.6147], ["O", 0.287, 0.2507, 0.5983], ["Zr", 0.6958, 0.9371, 0.4833], ["O", 0.3608, 0.9381, 0.3438], ["O", 0.9858, 0.9944, 0.6365], ["Zr", 0.3027, 0.8557, 0.4973], ["O", 0.923, 0.4171, 0.2722], ["O", 0.2764, 0.7215, 0.5746], ["O", 0.7241, 0.9069, 0.7136], ["O", 0.0467, 0.2886, 0.5725], ["O", 0.1252, 0.5518, 0.7021], ["O", 0.1624, 0.0979, 0.2882], ["O", 0.3853, 0.6086, 0.8883], ["O", 0.0912, 0.6672, 0.5121], ["O", 0.2362, 0.7202, 0.4242], ["Zr", 0.0657, 0.1964, 0.6405], ["Zr", 0.8559, 0.3386, 0.3445], ["O", 0.9127, 0.6745, 0.4519], ["Zr", 0.2036, 0.995, 0.3435], ["O", 0.7793, 0.5328, 0.5414], ["Si", 0.4258, 0.5309, 0.8401], ["H", 0.2257, 0.5549, 0.284], ["H", 0.8241, 0.7802, 0.2099], ["H", 0.3036, 0.4432, 0.2473], ["H", 0.9788, 0.5171, 0.2676], ["H", 0.4559, 0.0469, 0.9237], ["H", 0.5746, 0.7565, 0.827], ["H", 0.4819, 0.8094, 0.8823], ["H", 0.301, 0.5515, 0.9087]]}, "structure_after_r2scan": {"lattice_angstrom": [[11.0, 0.0, 0.0], [-5.5, 9.526, 0.0], [0.0, 0.0, 24.653]], "sites_fractional": [["Mo", 0.2103, 0.7651, 0.0613], ["S", 0.8793, 0.4328, 0.9969], ["S", 0.877, 0.4324, 0.1237], ["Mo", 0.378, 0.1, 0.0606], ["S", 0.0454, 0.7662, 0.9972], ["S", 0.0433, 0.7653, 0.1241], ["Mo", 0.211, 0.2659, 0.0611], ["S", 0.8783, 0.9328, 0.9973], ["S", 0.8784, 0.9331, 0.1235], ["Mo", 0.3783, 0.5997, 0.0613], ["S", 0.0452, 0.2663, 0.9973], ["S", 0.044, 0.2654, 0.1244], ["Mo", 0.5459, 0.9328, 0.0615], ["S", 0.2113, 0.599, 0.998], ["S", 0.2107, 0.5987, 0.1247], ["Mo", 0.5446, 0.4335, 0.0599], ["S", 0.2115, 0.0999, 0.9973], ["S", 0.2116, 0.0991, 0.1242], ["Mo", 0.7115, 0.7657, 0.0606], ["S", 0.3763, 0.433, 0.9978], ["S", 0.3788, 0.4326, 0.1243], ["Mo", 0.8783, 0.0999, 0.0604], ["S", 0.5447, 0.7662, 0.9979], ["S", 0.5462, 0.7659, 0.1248], ["Mo", 0.7118, 0.2664, 0.0599], ["S", 0.3781, 0.9308, 0.9993], ["S", 0.3781, 0.9332, 0.1245], ["Mo", 0.8778, 0.599, 0.06], ["S", 0.5447, 0.2679, 0.9962], ["S", 0.5454, 0.2672, 0.1232], ["Mo", 0.0452, 0.9329, 0.0605], ["S", 0.7115, 0.6, 0.9965], ["S", 0.7108, 0.5979, 0.123], ["Mo", 0.0444, 0.4321, 0.061], ["S", 0.7109, 0.0984, 0.9971], ["S", 0.7126, 0.1012, 0.1241], ["O", 0.3639, 0.5446, 0.7142], ["Zr", 0.4106, 0.4318, 0.6605], ["O", 0.054, 0.777, 0.3384], ["Zr", 0.878, 0.7058, 0.3787], ["O", 0.2511, 0.6031, 0.3091], ["Zr", 0.5355, 0.1919, 0.71], ["Zr", 0.4297, 0.9466, 0.8159], ["O", 0.8505, 0.0508, 0.429], ["O", 0.4454, 0.5986, 0.3961], ["O", 0.7521, 0.2805, 0.7272], ["Zr", 0.1258, 0.2161, 0.3098], ["O", 0.0568, 0.9483, 0.4136], ["O", 0.1336, 0.9082, 0.5079], ["O", 0.9255, 0.5686, 0.7583], ["O", 0.9089, 0.5167, 0.3727], ["O", 0.9855, 0.2199, 0.7142], ["O", 0.0737, 0.4754, 0.8094], ["Zr", 0.5404, 0.2773, 0.8632], ["Zr", 0.0275, 0.54, 0.4381], ["O", 0.2855, 0.4001, 0.8076], ["Zr", 0.9738, 0.2314, 0.4772], ["O", 0.5583, 0.6713, 0.6459], ["O", 0.5304, 0.8801, 0.863], ["Zr", 0.4479, 0.1763, 0.5827], ["O", 0.1267, 0.1589, 0.4869], ["O", 0.7694, 0.5273, 0.6592], ["Zr", 0.3005, 0.3471, 0.5287], ["Zr", 0.1419, 0.6806, 0.7776], ["Zr", 0.7504, 0.9812, 0.3551], ["Zr", 0.4927, 0.7564, 0.7176], ["Zr", 0.6433, 0.6823, 0.2915], ["O", 0.2048, 0.3512, 0.2491], ["O", 0.2585, 0.3132, 0.3679], ["Zr", 0.8613, 0.3739, 0.7988], ["O", 0.8127, 0.837, 0.3405], ["Si", 0.5347, 0.6003, 0.4488], ["O", 0.4494, 0.074, 0.89], ["O", 0.6831, 0.2775, 0.4205], ["O", 0.4967, 0.3459, 0.7052], ["O", 0.6217, 0.2117, 0.6319], ["O", 0.8072, 0.0904, 0.6375], ["O", 0.2236, 0.8502, 0.8242], ["O", 0.43, 0.8169, 0.6509], ["O", 0.6812, 0.1288, 0.3329], ["Zr", 0.9688, 0.58, 0.6744], ["Zr", 0.1659, 0.3987, 0.7452], ["Zr", 0.9458, 0.7322, 0.5354], ["Zr", 0.524, 0.0914, 0.3869], ["O", 0.7411, 0.3731, 0.859], ["O", 0.5706, 0.8139, 0.314], ["O", 0.4711, 0.4899, 0.2859], ["O", 0.5426, 0.4342, 0.5972], ["Zr", 0.6542, 0.3732, 0.4836], ["O", 0.4939, 0.428, 0.8667], ["O", 0.438, 0.2014, 0.3543], ["O", 0.9236, 0.1593, 0.3242], ["Zr", 0.7893, 0.2332, 0.5845], ["O", 0.3529, 0.7481, 0.7729], ["O", 0.9218, 0.3839, 0.5059], ["Zr", 0.4645, 0.3972, 0.3563], ["Zr", 0.4504, 0.7022, 0.5775], ["Zr", 0.7745, 0.1, 0.7318], ["O", 0.7923, 0.1113, 0.5208], ["O", 0.3632, 0.0591, 0.6612], ["O", 0.3445, 0.9885, 0.4357], ["O", 0.0478, 0.7283, 0.6084], ["O", 0.6251, 0.219, 0.5338], ["Zr", 0.1069, 0.4938, 0.5607], ["Zr", 0.7645, 0.8684, 0.6338], ["Zr", 0.2667, 0.855, 0.6353], ["O", 0.172, 0.4245, 0.4937], ["O", 0.992, 0.347, 0.4073], ["O", 0.4616, 0.564, 0.5089], ["O", 0.1487, 0.7733, 0.7042], ["Si", 0.0601, 0.9888, 0.4773], ["O", 0.6935, 0.5653, 0.3421], ["O", 0.2203, 0.2897, 0.6891], ["O", 0.5396, 0.645, 0.8013], ["O", 0.7577, 0.7437, 0.2256], ["O", 0.4401, 0.2789, 0.5085], ["O", 0.8313, 0.1769, 0.8045], ["O", 0.6812, 0.7458, 0.4502], ["O", 0.5498, 0.9998, 0.7414], ["Si", 0.7093, 0.5406, 0.6022], ["O", 0.7833, 0.7099, 0.59], ["O", 0.4659, 0.8215, 0.5048], ["O", 0.9094, 0.9008, 0.5085], ["O", 0.3001, 0.4855, 0.5922], ["O", 0.5615, 0.4681, 0.4353], ["O", 0.4876, 0.1693, 0.7949], ["Zr", 0.3808, 0.7395, 0.359], ["O", 0.3556, 0.9743, 0.5626], ["O", 0.581, 0.9337, 0.4108], ["O", 0.6582, 0.8588, 0.5667], ["O", 0.9429, 0.4268, 0.6154], ["O", 0.2791, 0.2307, 0.5955], ["Zr", 0.6849, 0.9176, 0.4849], ["O", 0.3702, 0.9171, 0.3391], ["O", 0.9738, 0.9716, 0.6377], ["Zr", 0.2889, 0.8382, 0.4935], ["O", 0.9344, 0.4045, 0.2735], ["O", 0.2647, 0.7001, 0.5765], ["O", 0.7115, 0.8856, 0.7144], ["O", 0.0295, 0.2661, 0.5724], ["O", 0.1102, 0.5232, 0.7051], ["O", 0.1621, 0.0611, 0.301], ["O", 0.3847, 0.5935, 0.8868], ["O", 0.0886, 0.651, 0.511], ["O", 0.2303, 0.6979, 0.4224], ["Zr", 0.0519, 0.1738, 0.6402], ["Zr", 0.8584, 0.3194, 0.3439], ["O", 0.8892, 0.6367, 0.4563], ["Zr", 0.2093, 0.9624, 0.357], ["O", 0.7761, 0.5088, 0.5474], ["Si", 0.4216, 0.5105, 0.8397], ["H", 0.2254, 0.5254, 0.2841], ["H", 0.8555, 0.8132, 0.2222], ["H", 0.3078, 0.4036, 0.2499], ["H", 0.9892, 0.5055, 0.27], ["H", 0.4376, 0.0263, 0.9241], ["H", 0.6005, 0.7259, 0.8234], ["H", 0.4783, 0.7851, 0.8776], ["H", 0.2897, 0.5469, 0.9002]]}, "definitions": "The barrier for holes is the channel's valence edge less the insulator's, and that for electrons is the insulator's conduction edge less the channel's. By our own rule, the glass's valence edge passes over one filled level for every 20 anions, which in oxides usually puts it 0.2 to 0.7 eV under the highest, and with nitrogen can put it further. Its conduction edge passes over up to as many empty levels that are spread over fewer than ten atoms.", "run_times": ["r²SCAN and HSE06 on the channel in our DFT code, 2 runs (3 to 12 atoms): 8 to 30 s each on 16 vCPUs (AMD EPYC, Intel Xeon).", "melt, quench and vibrations of the glass with PET-MAD, 6 runs (99 atoms): 1,009 to 1,249 s each on 4 vCPUs (Intel Xeon).", "r²SCAN relaxation of the glass in our DFT code, 6 runs (99 atoms): 98 to 351 s each on 16 vCPUs (AMD EPYC, Intel Xeon).", "levels of the glass in our DFT code, once with HSE06 and twice with dielectric-dependent PBE0, 6 runs (99 atoms): 183 to 368 s each on 16 vCPUs (AMD EPYC).", "melt and quench of the film with PET-MAD, 16 runs (123 atoms): 1,449 to 3,021 s each on 4 vCPUs (AMD EPYC).", "relaxation of the sheet on the film with PET-MAD and D3, 16 runs (159 atoms): 525 to 698 s each on 4 vCPUs (AMD EPYC).", "r²SCAN+rVV10 relaxation of the stack in our DFT code, 16 runs (159 atoms): 65 to 202 s each on 16 vCPUs (AMD EPYC, Intel Xeon)."]}